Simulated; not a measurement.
{"guest": "Zr", "face": "CoSi₂(111)", "about": "Zr in place of Co, from the face inwards. That bears on whether it gathers at the face of a growing film of CoSi2, or is buried in it. The face was cut from the crystal with a = 5.35 Å, with Si outermost. ", "method": "Plane-wave PAW DFT in VASP 6.6.1, with its usual datasets at 450 eV. rev-vdW-DF2 made the structures, from the proposals of the learned potential PET-MAD. RPBE, BEEF-vdW and r²SCAN+rVV10 are single points on those, with all lengths scaled to each one's own lattice. The face is an ideal one, in a small cell with no other defect, and energies are electronic unless they say otherwise. The slab is Co16Si32, 10.7 Å thick with its lowest 12 atoms held, in a cell of 0.50 nm² by 24.3 Å. Its k-mesh is 3×3 for structures and 5×5 for energies, which are extrapolated from a Gaussian smearing of 0.2 eV, and have a dipole correction. The slab's runs have no spin, and each state was tested for a magnet from one start in rev-vdW-DF2. Against rev-vdW-DF2's, lengths are +0.7% in RPBE, +0.2% in BEEF-vdW, -0.7% in r²SCAN+rVV10. The guest is counted from solid Zr, and the atom that it replaces from ferromagnetic solid Co, which needn't be in equilibrium with this compound.", "search": "One Co atom was replaced in each of 2 of its planes. At each site, PET-MAD relaxed 32 starts up to 1.5 Å off the site, and DFT the lowest one or two that stayed within 2.4 Å of it and left the other atoms on theirs. Any structure in which whole planes of the film had slid was set aside, even if lower, since these values are for the unfaulted film. The guest may be lower between the atoms, on top of the face, or where a neighbour has filled the site, none of which is sought here, and nor is any barrier.", "known_errors": ["Our check against measurements, mostly quoted ones, had only lone atoms in pure metals, with no halogen and only two on a lattice site. It added the interstitials' zero-point energies. For the deepest H's energy against the enthalpy of solution in the bulk, in 14 cases (H), rev-vdW-DF2 was off by a mean 0.11 eV (24% of their mean size), and by 21% in the changes between them, which met our mark. The first figure is 42% in RPBE, 52% in BEEF-vdW and 23% in r²SCAN+rVV10. For the face's state against the deepest, beside the enthalpy of segregation, in 15 cases (C, S, Si and H), rev-vdW-DF2 was off by a mean 0.29 eV (23% of their mean size), and by 56% in the changes between them, which missed our mark. The first figure is 25% in RPBE, 25% in BEEF-vdW and 30% in r²SCAN+rVV10. Those on a lattice site were off by 0.70 eV (50%) and 0.75 eV (79%), against measurements that we had marked beforehand as weak.", "In random samples, the differences between a case's states and tops moved by a mean 0.01 eV (1% of their mean size) and at most 0.10 eV, in 174 cases, with two more k-points each way in rev-vdW-DF2. Lone atoms' formation energies then moved by a mean 0.01 eV (1% of their mean size) and at most 0.14 eV, in 171 cases. The Bader charges' grid wasn't tested.", "Our DFT code, a second code with its own datasets, differed on the energies between states and tops by a mean 0.02 eV (1% of their mean size) and at most 0.14 eV, in 122 cases, and in r²SCAN+rVV10 by a mean 0.02 eV (1% of their mean size) and at most 0.15 eV, in 122 cases. It didn't repeat the formation energies.", "On lattice sites, a larger slab moved those differences in rev-vdW-DF2 by a mean 0.11 eV (13% of their mean size) and at most 0.53 eV, in 18 cases, and the formation energies by a mean 0.09 eV (5% of their mean size) and at most 0.59 eV, in 20 cases.", "Between the atoms, a larger slab moved those differences in rev-vdW-DF2 by a mean 0.08 eV (4% of their mean size) and at most 0.37 eV, in 9 cases, and the formation energies by a mean 0.05 eV (4% of their mean size) and at most 0.20 eV, in 9 cases.", "With three times the starts, on the same potential, 1 of 119 states and 1 of 15 tops were new or over 0.05 eV lower."], "sites": [{"site_under_the_outermost_atoms_Å": 0.7, "the_guest_lies": "in the site", "formation_energy_eV": {"rev-vdW-DF2": 0.77, "RPBE": 0.71, "BEEF-vdW": 0.65, "r²SCAN+rVV10": 0.69, "range": "0.12 eV, 17% of their mean size", "signs": "agree"}, "energy_over_that_at_3.8_Å_eV": {"rev-vdW-DF2": -1.09, "RPBE": -0.96, "BEEF-vdW": -1.05, "r²SCAN+rVV10": -1.05, "range": "0.13 eV, 13% of their mean size", "signs": "agree"}, "in_rev-vdW-DF2": {"move_off_the_site_Å": 0.69, "height_over_the_clean_face's_outermost_atoms_Å": 0.01, "nearest_neighbours_Å": {"Si": [2.68, 2.68, 2.68, 2.71, 2.71, 2.71, 2.88]}, "bader_charge_e": 1.3, "largest_move_of_a_film_atom_Å": 0.68, "it_and_its_neighbours_Å": "Zr 0.00 0.00 0.01; Si 2.06 -1.68 0.29; Si 0.42 2.63 0.29; Si -2.49 -0.95 0.29; Si 0.39 -2.25 -1.46; Si 1.75 1.46 -1.46; Si -2.15 0.79 -1.46; Si 0.00 0.00 -2.88"}}, {"site_under_the_outermost_atoms_Å": 3.8, "the_guest_lies": "beside or over the vacancy, rather than in it", "formation_energy_eV": {"rev-vdW-DF2": 1.86, "RPBE": 1.67, "BEEF-vdW": 1.7, "r²SCAN+rVV10": 1.74, "range": "0.19 eV, 11% of their mean size", "signs": "agree"}, "in_rev-vdW-DF2": {"move_off_the_site_Å": 0.86, "height_over_the_clean_face's_outermost_atoms_Å": -2.92, "nearest_neighbours_Å": {"Si": [2.55, 2.55, 2.55, 2.7, 2.78, 2.78, 2.78, 3.0]}, "bader_charge_e": 1.23, "largest_move_of_a_film_atom_Å": 1.24, "it_and_its_neighbours_Å": "Zr 0.00 0.00 -2.92; Si -2.05 -1.52 -2.91; Si 2.34 -1.01 -2.91; Si -0.29 2.53 -2.91; Si 0.00 0.00 -0.22; Si -0.27 -2.23 -4.54; Si 2.07 0.88 -4.54; Si -1.80 1.36 -4.54; Si 0.00 0.00 -5.92"}}], "doubts": ["Some of these results are doubtful; see the notes after them."], "notes_on_the_results": {"doubts": ["The state at 3.8 Å has one of the film's atoms 1.2 Å off its site, so its energy includes that rearrangement."]}, "run_times": ["rev-vdW-DF2 single points on a crystal at several volumes in VASP, 3 runs (2 to 3 atoms): 289 to 432 s each on 16 vCPUs (AMD EPYC, Intel Xeon).", "RPBE single points on a crystal at several volumes in VASP, 3 runs (2 to 3 atoms): 37 to 76 s each on 16 vCPUs (AMD EPYC, Intel Xeon).", "BEEF-vdW single points on a crystal at several volumes in VASP, 3 runs (2 to 3 atoms): 356 to 445 s each on 16 vCPUs (AMD EPYC, Intel Xeon).", "r²SCAN+rVV10 single points on a crystal at several volumes in VASP, 3 runs (2 to 3 atoms): 148 to 272 s each on 16 vCPUs (AMD EPYC).", "a search with the learned potential PET-MAD, 3 runs (48 atoms): 49 to 88 s each on 16 vCPUs (AMD EPYC).", "rev-vdW-DF2 relaxation of a slab in VASP, with the learned potential PET-MAD choosing the steps, 6 runs (48 atoms): 280 to 843 s each on 16 vCPUs (AMD EPYC, Intel Xeon).", "rev-vdW-DF2 single point on a slab in VASP, with Bader's charges by critic2, 4 runs (48 atoms): 352 to 617 s each on 16 vCPUs (AMD EPYC, Intel Xeon).", "RPBE, BEEF-vdW and r²SCAN+rVV10 single points on a slab in VASP, 3 runs (48 atoms): 1,640 to 2,422 s each on 16 vCPUs (AMD EPYC).", "rev-vdW-DF2 test for spin in VASP, 3 runs (48 atoms): 543 to 1,245 s each on 16 vCPUs (AMD EPYC, Intel Xeon)."]}